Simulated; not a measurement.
{"formula": "CaSn2Ge", "space_group": "P4/mmm", "property": "optical response and colour of a metal", "method": {"name": "r²SCAN", "program": "dft", "known_error": "In our tests on 21 metals, its reflectance near 633 nm missed the measured one by 4 percentage points in the median, but by 19 to 28 in copper, TiN and AuAl₂, and in an earlier test by 38 in VN."}, "notes": ["The spectrum is that of independent particles, without local fields or spin–orbit coupling. The free electrons' damping isn't calculated, but taken as 0.1 eV. The transitions between bands are smeared by 0.1 eV, and their lifetimes, which would smooth peaks and dips, are left out.", "A reflectance is a flat surface's at normal incidence, and the colour is that of its mirror reflection in daylight. They and ε are means over polarisations. The film is free-standing and has that mean ε, and the sunlight is AM1.5G. The sphere is far smaller than the wavelength, and a value for a range is a mean over photon energy.", "The lowest plasmon is taken as the first energy at which ε₁ rises through zero with an ε₂ under 2, or under 5 if that zero is sharp. The strongest peak of energy loss can lie far higher. Over 8 eV ε₁ often grazes zero, so the plasmon can be many eV wide, and another zero could have counted. Its energy hasn't been tested against measurement.", "The remaining notes are on the crystal's structure and ground state.", "r²SCAN puts grey tin, the reference for Sn, about 0.1 eV per atom too far below white tin, the metal (against the real difference in Mehl et al., arXiv:2010.07168). So a metal's formation energy can be about 0.1 eV too high for each Sn atom, as our fit to measured intermetallics also finds, with a wide scatter. That changes its energy above the hull only where elemental Sn is a competing phase."], "structure": {"cell": {"a": 4.565, "c": 4.69}, "sites": [["Ca", "1a", 0, 0, 0], ["Sn", "2e", 0, 0.5, 0.5], ["Ge", "1c", 0.5, 0.5, 0]], "relaxed_in": "r²SCAN", "starting_structure": "a calculated one from the Alexandria database"}, "values": {"unscreened_plasma_energy_of_free_electrons_eV": 5.79, "least_unscreened_plasma_energy_over_polarisations_eV": 5.68, "polarisation_of_plasmon_and_onset": "none, as they are those of the mean ε", "lowest_plasmon_eV": 13.91, "interband_onset_eV": null, "reflectance_percent": {"450 nm": 81, "550 nm": 82, "633 nm": 81, "650 nm": 82}, "permittivity_at_633_nm": {"ε1": -29, "ε2": 22}, "interband_ε2": {"0.5 eV": 180, "0.75 eV": 123, "1 eV": 87, "1.25 eV": 51, "1.5 eV": 35, "2 eV": 21, "3 eV": 6.7, "5 eV": 4.7}, "plasmonic_quality_−ε1/ε2_at_633_nm": 1.3, "colour_CIELAB": {"L*": 93, "a*": -1, "b*": 1, "C*": 1}, "sunlight_absorbed_by_an_opaque_piece_percent": 18, "daylight_through_a_10_nm_film_percent": 16, "width_of_hyperbolic_range_eV": 0.0, "absorption_of_a_small_sphere_in_water_um2_per_um3": {"400 to 700 nm": 8.4, "700 to 1350 nm": 1.7}, "mean_interband_ε2_from_800_to_2500_nm": 90}, "ground_state": {"method": "r²SCAN", "program": "dft", "energy_above_hull_meV_per_atom": 144, "magnetic_order": "none"}, "notes_on_the_results": {"notes": ["The free electrons' plasma energy is 5.79 eV (5.9 across c and 5.7 along c). With the transitions between bands, the lowest plasmon lies at 13.91 eV, where the mean ε₁ rises through zero and ε₂, with the free electrons' part, is 0.16.", "Up to 8 eV, the mean ε₂ of the transitions between bands has a local peak of 5.8 at 5.6 eV. It is already over 1 at 0.3 eV, the lowest energy that is looked at, so no onset is given. A clear window, in which it stays under 1 just above the plasmon, is looked for only where the plasmon lies under 5 eV.", "At 633 nm, depending on the polarisation, it reflects 80% across c and 83% along c, a contrast of 3 points.", "The absorption of a small sphere of it in water has no strong, clear peak between 0.5 and 5 eV, but rises to 113 μm² per μm³ by 5 eV. The sphere's plasmon needs ε₁ near −3.5 and a small ε₂."]}, "run_times": {"this_property": ["r²SCAN single point with independent-particle optics (4 atoms, 588 k-points, 294-point k-mesh for the optics, 61 bands, k·p interpolation between the k-points): 37 s on 4 vCPUs (AMD EPYC)."]}}